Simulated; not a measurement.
{"fragment": "N2", "formula": "N2", "covered_by": "dmpd*, 2 in the cell, or 1.3 a nm²", "abbreviations": {"dmpd": "2,4-dimethylpentadienyl, C7H11"}, "face": "Ru(0001)", "about": "Part of a network of reactions for the thermal atomic layer deposition of Ru on itself. The slab was cut from the crystal at rev-vdW-DF2's lattice (a = 2.711, c = 4.276 Å), and is 6.4 Å thick, with its lowest 50% of atoms held. In rev-vdW-DF2's tests of this slab with Cl, CO and an adatom, a finer k-mesh than the energies' moved an energy of adsorption by up to 0.01 eV (0.5%), a wider cell (where the site was the same) by 0.01 eV (0.6%), and more held layers by 0.07 eV (3.3%), where the percentages are of those energies' mean size.", "method": "Plane-wave PAW DFT in our DFT code. rev-vdW-DF2 made the structures and vibrations, from starts that learned potentials proposed, and r²SCAN+rVV10, optB88-vdW and RPBE are single points on those structures. optB88-vdW is close kin to rev-vdW-DF2, so their agreement shows little. RPBE has no dispersion, so it binds large fragments too weakly, to the slab and to each other. A star marks what is adsorbed. Energies are electronic, with no zero-point energy unless they say so. PET-MAD ran with D3 dispersion. The slab is Ru100, with its lowest 50 atoms held, in a cell of 1.59 nm² by 25 Å, with a dipole correction. Its k-mesh is 2×2 shifted for structures and 3×3 shifted for energies, which are extrapolated from a Gaussian smearing of 0.2 eV. Each energy had a search for lower electronic states. rev-vdW-DF2's also tested for a magnet, and the other methods have spin only where it found one. In a bond or a structure the slab's atoms are marked (s) and the layer's (l), and z is from the slab's highest atom under the layer alone. Atoms count as bonded within 1.22 times the sum of their covalent radii plus 0.1 Å, and hollows of different stacking aren't told apart. Wavenumbers are with the slab held still, so by the reduced mass the stretch of a bond to one of its atoms is too low, by up to about half where that atom is much the lighter. The layer is held still too, so the stretch of a heavy atom's bond to one of its light atoms can be several times too low. The layer's copies are spectators, and whatever the equation names is added to them. Every structure has that same count, which stay whole on the slab but are arranged anew, and its energy is taken against the layer alone, as its own search arranged it, which needn't be the lowest way. What is added can squeeze the spectators into the rest of a small cell, which can cost more than on a wide face at this coverage. Only a metal atom that is added, bare or in a complex, may bond to spectators, and not if one of its ligands is their like. Any other bond to one counts as another species, and so as another step. Whether such a layer would form, or last at a process's temperature, isn't tested here.", "the_layer_alone_in_rev-vdW-DF2": {"copies_by_their_bonds": {"C to 1 Ru (×3); C to 3 Ru (×2); H to 1 Ru": 2}}, "known_errors": ["Against 9 binding energies of H, O and small molecules on Ru, Rh and Ir, derived from measurements, the mean absolute error was 0.33 eV (29% of the mean size) in rev-vdW-DF2, 0.49 (43%) in r²SCAN+rVV10, 0.33 (29%) in optB88-vdW and 0.29 (25%) in RPBE. In rev-vdW-DF2, all of them were too strong. RPBE's error is mostly that of NH₃ and two alkanes, which it binds too weakly or not at all. In rev-vdW-DF2, 7 differences between them of over 0.2 eV (0.61 on average) were 25% off, and 100% had the right sign. So rev-vdW-DF2 missed our pass mark (0.2 eV and 25%, with differences under 50% off and 85% right in sign). Trends between faces are barely tested. No measured case had a halogen, a precursor or a large ligand, or was on Mo or a compound.", "That check is of clean faces. Among spectators only two values were checked, water's binding among O on Ru and CO's barrier to burning among O on Rh (with 0.44 of a layer, against the measured 0.5), and the mean absolute error was 0.18 eV (20% of the mean size) in rev-vdW-DF2, 0.33 (37%) in r²SCAN+rVV10, 0.18 (21%) in optB88-vdW and 0.27 (30%) in RPBE. These are too few for a pass.", "A lower arrangement may exist. A fragment that is no step's reactant has seldom had such a start.", "Of 161 random states and tops on covered faces, a search twice as long from another seed found one lower by over 0.1 eV for 29 (18%), by 1.12 eV at most, and only a higher one for 25. It found one for 1 of the 2 that had none.", "In 14 random cases with no spin in the narrower cells, VASP's r²SCAN+rVV10 gave the saddles' heights over their two ends within 0.008 eV of this program's on average (1.0% of their mean size), and 0.04 eV at worst."], "search": "The learned potential PET-MAD relaxed 73 starts, and then 32 changes to the lowest. Another learned potential relaxed the lowest again. DFT relaxed 4 of the proposed structures.", "reaction": "N2(g) → N2*", "its_energy_eV": {"covered": {"rev-vdW-DF2": -0.74, "r²SCAN+rVV10": -0.85, "optB88-vdW": -0.73, "RPBE": -0.29, "range": "0.56 eV, 86% of their mean size (0.12 eV without RPBE)", "signs": "agree"}, "clean": {"rev-vdW-DF2": -0.74, "r²SCAN+rVV10": -0.84, "optB88-vdW": -0.73, "RPBE": -0.31}}, "rise_from_the_clean_face_eV": {"rev-vdW-DF2": 0.0, "r²SCAN+rVV10": -0.01, "optB88-vdW": 0.0, "RPBE": 0.02, "range": "0.03 eV, of values near zero (0.01 eV without RPBE)", "signs": "too near zero to tell"}, "in_rev-vdW-DF2": {"bonded": "N to 1 Ru", "bonded_on_the_clean_face": "N to 1 Ru", "bonds_to_the_slab_Å": {"N2–Ru(s)": [1.95]}, "own_bonds_Å": {"N1–N2": 1.12}, "bader_charge_e": -0.3, "bader_charges_e": {"N1": -0.02, "N2": -0.29}, "work_function_eV": {"the_layer_alone": 3.85, "with_it": 3.95}, "wavenumbers_cm-1": "65 71 351 360 363 2089", "to_the_nearest_spectators_Å": ["N1–H(l) 3.14", "N1–H(l) 5.06"], "structure_Å": "N1 0.00 0.00 3.07; N2 -0.01 0.01 1.95; Ru(s) -0.02 0.01 -0.01; H(l) 2.97 -1.00 2.80; H(l) -0.55 -5.01 2.71"}, "notes": ["Some of the clean face's values are from a cell of another width."], "run_times": ["a search for a fragment's layers with the learned potential PET-MAD (244 atoms): 5,777 s on 16 vCPUs (AMD EPYC).", "anneals by molecular dynamics, and relaxations with a learned potential, and not DFT (136 atoms): 109 s on one shared H100.", "relaxations with a learned potential, and not DFT, 2 runs (136 to 138 atoms): 1 to 2 s each on one shared H100.", "rev-vdW-DF2 relaxation of a slab in our DFT code, 8 runs (136 to 138 atoms): 237 to 364 s each on 16 vCPUs (AMD EPYC, Intel Xeon).", "rev-vdW-DF2 single point on a slab in our DFT code, with a search for lower electronic states, 4 runs (136 to 138 atoms): 92 to 1,236 s each on 16 vCPUs (AMD EPYC, Intel Xeon).", "a search for a fragment's poses with the learned potential PET-MAD (102 atoms): 145 s on 16 vCPUs (Intel Xeon).", "a search for a fragment's poses among spectators with the learned potential PET-MAD (138 atoms): 408 s on 16 vCPUs (AMD EPYC).", "r²SCAN+rVV10 single point on a slab in our DFT code, with a search for lower electronic states, 2 runs (136 to 138 atoms): 489 to 808 s each on 16 vCPUs (AMD EPYC, Intel Xeon).", "optB88-vdW single point on a slab in our DFT code, with a search for lower electronic states, 2 runs (136 to 138 atoms): 145 to 862 s each on 16 vCPUs (AMD EPYC, Intel Xeon).", "RPBE single point on a slab in our DFT code, with a search for lower electronic states, 2 runs (136 to 138 atoms): 117 to 162 s each on 16 vCPUs (AMD EPYC, Intel Xeon).", "rev-vdW-DF2 force constants of an adsorbate by finite differences in our DFT code (138 atoms): 818 s on 16 vCPUs (Intel Xeon)."]}